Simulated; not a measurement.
{"formula": "K2HoErTe4", "space_group": "P2/m", "property": "refractive index and optical absorption", "method": {"name": "r²SCAN+rVV10 by independent particles, moved to HSE06's gap, without excitons, local fields, phonons or spin–orbit coupling", "program": "our DFT code", "known_error": "We have no test with 4f electrons held in the core, and in our tests on 54 other crystals with direct gaps over 1.2 eV, it missed the refractive index measured below the gap by 3% on average."}, "notes": ["If p, d or f levels of Te form a band edge, spin–orbit coupling mixes them, which can brighten a weak or forbidden transition, though not one that parity forbids. The 4f electrons of Ho and Er are held in the core, so every transition from or to them is missing, and the real crystal can absorb light below these onsets.", "The onsets share the error of HSE06's gap. In our tests on six semiconductors with 4f electrons in the core, HSE06's gap was narrower than the measured one, mostly an edge of absorption, by 0.35 eV on average and by up to 0.6.", "The remaining notes are on the crystal's structure and ground state.", "Ho and Er are calculated as trivalent, with their 4f electrons held in the core, so those moments and levels are left out. Their PAW files are pslibrary's, regenerated with an added f projector that was set by agreement with VASP.", "The gap in r²SCAN+rVV10 is typically 20 to 30% too narrow, by our tests.", "With spin–orbit coupling a gap in r²SCAN+rVV10 is usually too narrow, so it needn't be nearer the real one than the gap without.", "The ground state's values with spin–orbit coupling are our DFT code's without it, plus the changes that VASP finds in r²SCAN, since our DFT code can't add it with our PAW files that hold 4f electrons in the core."], "caution": "Some of these results are doubtful; see the notes after them.", "structure": {"cell": {"a": 7.67, "b": 4.427, "c": 8.491, "beta": 107.54}, "sites": [["K", "1a", 0, 0, 0], ["K", "1e", 0.5, 0.5, 0], ["Ho", "1f", 0, 0.5, 0.5], ["Er", "1g", 0.5, 0, 0.5], ["Te", "2m", 0.2377, 0, 0.7102], ["Te", "2n", 0.2641, 0.5, 0.2902]], "relaxed_in": "r²SCAN+rVV10", "starting_structure": "a calculated one from the Alexandria database"}, "values": {"refractive_index_at_long_wavelengths": 2.5, "electronic_permittivity": 6.23, "refractive_index_at_589_nm": 2.78, "refractive_index_at_589_nm_by_polarisation": {"perpendicular to the ab plane": 2.58, "along b": 2.88, "along a": 2.88}, "birefringence_at_long_wavelengths": 0.17, "birefringence_at_589_nm": 0.302, "abbe_number": null, "onset_of_direct_absorption_at_1_per_μm_eV": 2.94, "onset_above_band_gap_eV": 1.01, "onset_of_direct_absorption_at_10_per_μm_eV": 2.99, "direct_absorption_at_589_nm_per_μm": 0, "efficiency_of_an_ideal_solar_cell_0.5_μm_thick_by_direct_absorption_percent": 3.4}, "ground_state": {"method": "r²SCAN+rVV10", "program": "our DFT code", "energy_above_hull_meV_per_atom": 0, "magnetic_order_without_4f_moments": "none"}, "notes_on_the_results": {"notes": ["Every transition is moved up by 0.36 eV, which makes the least direct gap 1.94 eV, as in HSE06. That is also its band gap, to within 0.02 eV.", "The transition across r²SCAN+rVV10's least direct gap, at Γ, is forbidden or nearly so: its Kane energy 2|p|²/m is under 0.01 eV. The first transition at that point whose mean Kane energy is 1 eV or more lies 1.05 eV higher.", "Direct absorption that is under 1 per μm, but can still matter in a thick piece, begins at the least direct gap of 1.94 eV.", "The polarisations' onsets lie close together: their spread, from where one reaches 1 per μm to where all do, is 0.06 eV.", "Up to 9 eV, the mean ε₂, smoothed by 0.1 eV, has peaks of 12 at 3.3 eV, 9.5 at 5.4 eV, 9.2 at 6.5 eV and 3.8 at 8.2 eV.", "The mean index rises by 0.3331 from 656 to 486 nm, for an Abbe number of 5.4, which doesn't count, since the crystal absorbs at or near those wavelengths.", "Sunlight (AM1.5G) offers 16.2 mA/cm² above the band gap of 1.93 eV, of which a film 500 nm thick on a mirror, with no reflection at its front, absorbs 2.3. With only the radiative loss of a perfect absorber with that gap, a film's efficiency would be 3.4%.", "Spin–orbit coupling, which is left out, narrows the least direct gap by an estimated 0.31 eV, and may move the onsets by as much. A solar cell's efficiency could be far from this one.", "The remaining notes are on the crystal's structure and ground state.", "The ground state's band edges weren't searched for again with spin–orbit coupling, so its gap with that may be too wide."]}, "run_times": {"this_property": ["Our DFT code, HSE06 single point with band energies (8 atoms, 45 k-points, bands at 4 k-points): 4.2 min on 16 vCPUs (Intel Xeon).", "Our DFT code, r²SCAN+rVV10 single point with independent-particle optics (8 atoms, 72 k-points, 36-point k-mesh for the optics, 110 bands, k·p interpolation between the k-points): 99 s on 4 vCPUs (Intel Xeon).", "Our DFT code, r²SCAN+rVV10 single point with independent-particle optics (8 atoms, 72 k-points, 1 k-point for the optics, 27 empty bands): 47 s on 4 vCPUs (Intel Xeon).", "Together these used 76 vCPU-minutes."]}}